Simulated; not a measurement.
{"formula": "CaIn2N2", "space_group": "R-3m", "property": "orbital make-up of the electronic states", "method": {"name": "r²SCAN, with Löwdin's projections of the states", "program": "our DFT code", "known_error": "In our tests on 61 crystals, our DFT code and VASP agreed within 0.05 eV on a centre and 1 point on a share nine times in ten, but another choice of orbitals often changes a share by 10 to 60% of itself, and typically moves a centre by 0.1 eV, or by 0.3 for an early metal's d and 0.7 for a metal's p."}, "notes": ["Our DFT code projects the states on free atoms' orbitals, made orthogonal by Löwdin's method, and our own script averages over energy, so counts and shares are approximate.", "A shell's centre is the mean energy of the middle 80% of its filled states, over all its element's atoms, and its marks are the means around their 10% and 90% points. Its count includes its share of the bonds, so a formally empty shell has one too.", "What a shell has below the lowest energy that is counted, as in the 2s bands of N, O and F, is left out, so its count can be short.", "Energies are from the Fermi level, and states are counted down to −12 eV, or −17 for In 5s. A shell may have gaps between its marks, so its centre is a mean and needn't be a level. Weight in a distant band can pull a mark far out, and the centre too.", "Densities of states are of both spins, and are converged to about 5%, except beside narrow peaks and in dips. Those at the Fermi level are averaged over about 0.1 eV, so beside a steep edge they take in its tail.", "The rest of the states lies in shells that aren't named, such as most elements' outer s, or in no orbital, as between the atoms. Most metals' empty p shells aren't projected on, so their neighbours' counts and shares take in part of that weight.", "The empty d shell of Ca is projected on for the shares, and not for the counts.", "The d shell of Ca is wide enough to take in part of the neighbours' states, so its weight at the Fermi level can be too high.", "These states are calculated without spin–orbit coupling, which would split In 5p."], "caution": "The crystal's structure or ground state is in some doubt; see the notes after the results.", "values": {"filled_shells": {"In 5s": {"electrons_per_atom": 0.9, "centre_eV": -5.59, "lower_mark_eV": -11.8, "upper_mark_eV": -1.7}, "In 5p": {"electrons_per_atom": 1.3, "centre_eV": -3.25, "lower_mark_eV": -6.4, "upper_mark_eV": -1.0}, "N 2p": {"electrons_per_atom": 4.4, "centre_eV": -2.75, "lower_mark_eV": -5.4, "upper_mark_eV": -1.2}}, "states_at_the_fermi_level_per_eV_per_atom": 0.004, "mean_states_per_eV_per_atom_in_ranges_from_the_fermi_level": {"−1.5 to 0 eV": 0.31, "−0.3 to 0 eV": 0.01, "0 to 0.3 eV": 0.011, "0 to 1.5 eV": 0.12}, "shares_at_the_fermi_level_percent": {"In 5p": 39, "In 5s": 29, "N 2p": 25, "Ca 3d": 3, "the rest": 4}, "states_at_the_fermi_level_per_eV_per_atom_of_its_element": {"Ca 3d": 0.001, "In 5s": 0.003, "In 5p": 0.004, "N 2p": 0.003}}, "structure": {"cell": {"a": 3.411, "c": 23.453}, "sites": [["Ca", "3a", 0, 0, 0], ["In", "6c", 0, 0, 0.2218], ["N", "6c", 0, 0, 0.3983]], "relaxed_in": "r²SCAN", "starting_structure": "a calculated one from the Materials Project"}, "ground_state": {"method": "r²SCAN", "program": "our DFT code", "energy_above_hull_meV_per_atom": 81, "magnetic_order": "none"}, "notes_on_the_results": {"notes": ["Within 1.5 eV of the Fermi level the density of states, per eV and atom and averaged over about 0.1 eV, is highest (0.87) at −1.10 eV. It stays above half of that from −1.38 to −0.88 eV. Unaveraged, it is under 0.002, as in a gap or a very light band, from about −0.17 to +0.17 eV.", "The remaining notes are on the crystal's structure and ground state.", "The crystal lies 81 meV per atom above another structure of this formula, one from our own calculations in space group R-3m too but with its atoms arranged differently.", "The ground state's bands, in r²SCAN, touch or overlap only slightly, and that functional can close a real gap."]}, "run_times": {"this_property": ["Our DFT code, r²SCAN single point with density of states, 2 runs (5 atoms, 10×10×10 k-mesh, 22×22×22 k-mesh for the density of states): 10 to 14 s each on 16 vCPUs (AMD EPYC).", "Of these, the runs added for the analysis of the shells (methods run: r²SCAN) used 2.7 vCPU-minutes.", "Of these, the runs added for the analysis of the Fermi level (methods run: r²SCAN) used 3.7 vCPU-minutes.", "A calculation may also rest on runs that weren't added for it."]}}